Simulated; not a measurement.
{"material": "Fm-3m Au(100) on Fm-3m ThSe(100)", "family": "joints between two conductors", "design": {"substrate": "ThSe", "film": "Au", "fit": 1}, "method": "One abrupt interface between two stoichiometric slabs in vacuum, at 0 K, with the film strained to the substrate. Indices are on the axes of each space group's standard setting. Each crystal was relaxed beforehand in r²SCAN+rVV10 in VASP. The learned potential PET-MAD ranked its faces and endings, and with D3 chose the arrangement, and but for magnetic metals and some other magnets set the film's thinning and inner displacements and each slab's far face, which DFT holds as they are. r²SCAN+rVV10 in our DFT code (PAW, 480 eV, dipole correction) relaxed up to 6 Å on each side of the interface, and the same atoms of each slab alone, for up to three pairs of endings. The values are those of the pair with the highest work of separation less the cost of its two cuts, which is the potential's less what the bare slabs gain in DFT.", "check_against_measurements": {"summary": "The works were compared with published values for 30 pairs. The 6 pairs of solid elements, whose values rest on estimated surface energies, were 0.27 J/m² off (root mean square), but the 24 of a metal on a carbide, nitride or boride, mostly measured as liquid drops and then raised by 28% (the median by which the solid metals' calculated surface energies exceed their liquids' measured surface tensions), were 1.3 J/m² too high on average, and their differences hardly beat predicting none (1.15 against 1.26 J/m²). The work functions of 41 faces, nearly all of elements, were 0.31 eV off, and 0.11 eV too low on average. Works between other compounds, and the distance, are unchecked. About a fifth of the library was added after this comparison: most of its magnets, ordered alloys and semimetals, every crystal of over 24 atoms, and those with Pr, Nd or a noble gas.", "properties": {"work of separation": {"bar": "missed, with an error in a change of 1.18 J/m², against a bar of 0.45 and 1.44 for predicting no change", "least_change_taken_as_resolved": "1.45 J/m²"}, "contact potential": {"bar": "missed, with an error in a change of 0.41 eV, against a bar of 0.30 and 0.82 for predicting no change", "least_change_taken_as_resolved": "0.45 eV"}}}, "warnings": ["Nothing tests how far the two crystals would react in time, or whether this interface could be grown. Other faces, endings or oxygen contents can give very different values."], "caution": "Some of these results are doubtful; see the notes after them.", "substrate": {"formula": "ThSe", "space_group": "Fm-3m", "lattice_lengths_A": [5.926, 5.926, 5.926], "face": "(100)", "cells_in_the_ending": 1, "outer_planes_before_relaxing": "ThSe, ThSe at 3.0 Å", "on_the_relaxed_bare_face": "each element's outermost atom lies at a depth of 0.0 Å for Se and 0.6 Å for Th", "bare_work_function_eV": 2.68}, "film": {"formula": "Au", "space_group": "Fm-3m", "lattice_lengths_A": [4.112, 4.112, 4.112], "face": "(100)", "cells_in_the_ending": 1, "outer_planes_before_relaxing": "Au, Au at 2.1 Å", "note": "The lattice lengths are the unstrained crystal's, and the bare levels the strained film's.", "bare_work_function_eV": 5.25}, "fit": "2 cells of Au(100) on 1 of ThSe(100), with [010] along [011], in 17.6 Å² and 20 atoms; the film is strained by +1.9% and +1.9% in the plane and −3.6% along its normal", "values": {"work_of_separation_J_per_m2": 2.39, "shortest_distance_across_A": 3.02, "contact_potential_eV": 2.57}, "standard_errors": {}, "definitions": {"work_of_separation_J_per_m2": "The energy to part the interface into two relaxed slabs, with the film still strained.", "shortest_distance_across_A": "The shortest distance between an atom of the substrate and one of the film.", "contact_potential_eV": "The film's work function less the substrate's, on the bare faces that join."}, "search": ["the learned potential PET-MAD, with D3's dispersion, relaxed 32 placings, and has a work of separation of 2.38 J/m² for this one", "ThSe ends, before relaxing and in one cell of its face, in ThSe, ThSe at 3.0 Å"], "other_endings": [], "bonding": "shortest distance across 3.02 Å (Au–Th, the film's atom first); contacts within 1.17 times their covalent radii and 0.7 Å of both atoms' shortest: Au–Th 22.8 per nm² at 3.02–3.03 Å", "structure": {"cell_A": [[4.191, 0.0, 0.0], [0.0, 4.191, 0.0], [0.0, 0.0, 35.84]], "symbols": "Th Se Th Se Th Se Th Se Au Au Au Au Au Au Au Au Au Au Au Au", "substrate_atoms": 8, "positions_from_the_learned_potential_A": [[2.12, 2.02, 7.35], [0.02, 4.12, 6.74], [0.01, 4.16, 9.83], [2.11, 2.06, 10.2], [2.1, 2.08, 13.05], [0.0, 4.17, 13.17], [4.16, 0.01, 16.89], [2.07, 2.1, 15.95], [4.17, 4.17, 29.1], [4.17, 2.07, 27.14], [4.17, 4.17, 25.14], [4.17, 2.08, 23.14], [4.17, 4.17, 21.14], [4.17, 2.08, 19.06], [2.08, 2.07, 29.1], [2.08, 4.17, 27.14], [2.08, 2.08, 25.14], [2.07, 4.17, 23.14], [2.07, 2.07, 21.13], [2.07, 4.16, 19.06]], "relaxed_positions_A": [[2.12, 2.02, 7.35], [0.02, 4.12, 6.74], [0.01, 4.16, 9.83], [2.11, 2.06, 10.2], [2.09, 2.09, 13.01], [-0.01, 4.19, 13.23], [4.18, -0.01, 16.85], [2.08, 2.09, 15.93], [4.17, 4.17, 28.98], [4.17, 2.08, 27.02], [4.17, 4.18, 25.01], [4.17, 2.08, 23.05], [4.18, 4.18, 21.09], [4.18, 2.09, 19.03], [2.08, 2.08, 28.98], [2.08, 4.17, 27.02], [2.08, 2.08, 25.01], [2.08, 4.18, 23.05], [2.08, 2.08, 21.09], [2.08, 4.18, 19.03]], "largest_force_eV_per_A": 0.048}, "notes_on_the_results": {"warnings": ["In the joined cell, through much of the slab of ThSe, some distances between neighbours have changed by about 0.4 Å beyond any strain, so it may no longer have the structure that is named."]}, "run_times": ["structure search with the learned potential PET-MAD and D3 (20 atoms): 54 s on 16 vCPUs (AMD EPYC).", "r²SCAN+rVV10 relaxation of a slab in our DFT code, 3 runs (8 to 20 atoms): 26 to 50 s each on 16 vCPUs (Intel Xeon).", "r²SCAN+rVV10 single point of a slab in our DFT code, 3 runs (8 to 20 atoms): 18 to 39 s each on 16 vCPUs (Intel Xeon)."]}